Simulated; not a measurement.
{"formula": "Cs3GdSb2O6", "space_group": "P-3m1", "property": "relaxed structure and formation energy", "method": {"name": "r²SCAN", "program": "dft", "known_error": "On oxides and halides in our tests, it missed measured formation enthalpies by 0.07 eV per atom and volumes by 1% on average. Its competing phases and elements may have used any of our builds. Put on one zero, their energies agreed within 0.13 meV per atom in nine of ten, but about one magnetic run in fifty ended in another state."}, "notes": ["A learned potential took the relaxation's first steps, and DFT finished it. No distortion of lower symmetry was looked for, except any that an order of spins or orbitals brings, so the crystal may be unstable against one.", "The values with spin–orbit coupling rest on a further run, with no atom moved and the spins started along c. All the others leave it out.", "The hull is built from a list of measured and predicted phases of these elements, in the same method. Most of those were relaxed by a learned potential and then loosely by DFT, which in a few left the potential's cell as it was.", "A label such as Cs1 counts that element's sites, in the structure's order.", "Our list of phases has no other structure of this formula, so none was compared.", "The gap in r²SCAN is typically 20 to 30% too narrow, by our tests.", "r²SCAN can choose the wrong magnetic order, or give one to a crystal that really has none."], "caution": "Some of these results are doubtful; see the notes after them.", "structure": {"cell": {"a": 6.294, "c": 7.9}, "sites": [["Cs", "1a", 0, 0, 0], ["Cs", "2d", "1/3", "2/3", 0.3267], ["Gd", "1b", 0, 0, 0.5], ["Sb", "2d", "1/3", "2/3", 0.7822], ["O", "6i", 0.1749, 0.8251, 0.6692]], "relaxed_in": "r²SCAN", "before_relaxation": {"source": "a guess, made by putting other elements into another crystal's structure, and relaxing or resizing it with learned potentials", "space_group": "P-3m1", "cell": {"a": 6.285, "c": 7.921}, "sites": [["Cs", "1a", 0, 0, 0], ["Cs", "2d", "1/3", "2/3", 0.3244], ["Gd", "1b", 0, 0, 0.5], ["Sb", "2d", "1/3", "2/3", 0.782], ["O", "6i", 0.1747, 0.8253, 0.6692]]}}, "values": {"formation_energy_eV_per_atom": -2.109, "energy_above_hull_meV_per_atom": 0, "cohesive_energy_eV_per_atom": 4.46, "band_gap_eV": 3.09, "gap_is_direct": false, "least_direct_gap_eV": 3.14, "density_g_per_cm3": 5.49, "volume_Å3_per_atom": 22.58, "magnetic_order": "ferromagnetic", "kind_of_order_is_decided_in_this_method": false, "net_moment_μB_per_formula_unit": 7.0, "formation_energy_with_spin_orbit_eV_per_atom": -2.104, "band_gap_with_spin_orbit_eV": 3.03, "dimensions_of_bonding": 3, "is_polar": false, "nearest_neighbours_Å": {"Sb–O": 1.94, "Gd–O": 2.33, "Cs–O": 3.15}, "neighbours": {"Cs1": "6 O at 3.24 Å", "Cs2": "9 O (6 at 3.15 and 3 at 3.21 Å)", "Gd": "6 O at 2.33 Å [GdO₆ octahedron]", "Sb": "3 O at 1.94 Å [SbO₃ trigonal pyramid]", "O": "1 Sb at 1.94 Å, 1 Gd at 2.33 Å and 4 Cs (2 at 3.15, 1 at 3.21 and 1 at 3.24 Å)"}, "shortest_distances_of_other_pairs_Å": {"Cs–Sb": 3.6, "Cs–Gd": 3.88}, "lowest_mixture_of_other_formulas": [{"formula": "Cs4Sb2O5", "space_group": "Pnma", "share_of_atoms": 0.655, "formation_energy_eV_per_atom": -1.652, "structure_is_by_analogy": true}, {"formula": "Gd3SbO7", "space_group": "Cmcm", "share_of_atoms": 0.306, "formation_energy_eV_per_atom": -3.157, "structure_is_from": "the Materials Project"}, {"formula": "CsSb2", "space_group": "C2/m", "share_of_atoms": 0.024, "formation_energy_eV_per_atom": -0.461, "structure_is_by_analogy": true}, {"formula": "CsSbO2", "space_group": "C2/c", "share_of_atoms": 0.016, "formation_energy_eV_per_atom": -1.635, "structure_is_from": "the Materials Project"}], "energy_above_that_mixture_meV_per_atom": -25}, "notes_on_the_results": {"notes": ["Another state ties with parallel spins, which are shown by convention.", "The lowest orders that were compared lie within 1 meV per magnetic atom of each other, so in this method the crystal would order only below about 10 K, if at all, unless other pairs of spins couple more strongly.", "Through its 6 O, Gd shares corners with 6 Sb. Through its 3 O, Sb shares corners with 3 Gd. That count leaves out Cs.", "The formation energy is relative to bcc Cs, ferromagnetic hcp Gd, rhombohedral Sb and O₂ molecules.", "The relaxed crystal is itself among the listed phases, one built by analogy with a form of Cs₃YSb₂O₆.", "The magnetic order is undecided, since the lowest states are too close to rank with confidence.", "The gap depends on the order: in r²SCAN and on the same k-points, another state, with opposed spins and no net moment, has a gap that is 0.10 eV wider.", "The band gap is indirect, from Γ to A. Both edges of the gap belong to the majority spin. The least direct gap within one spin lies at Γ."]}, "run_times": {"relaxation_and_ground_state": ["The learned potential PET-OMat, first guess at the structure, which DFT may not use (12 atoms): 8 s on 4 vCPUs (Intel Xeon).", "r²SCAN single point, 6 runs (spin-polarised): from 8 s (12 atoms, 36 k-points, light settings) to 24 s (12 atoms, 144 k-points) on 4 vCPUs (Intel Xeon), summing to 93 s.", "r²SCAN single point, 2 runs (24 atoms, spin-polarised): 11 s (24 k-points, light settings) and 22 s (72 k-points) on 16 vCPUs (AMD EPYC).", "r²SCAN relaxation (12 atoms, 36 k-points, spin-polarised, 5 steps): 15 s on 4 vCPUs (Intel Xeon).", "r²SCAN single point with band energies, 2 runs (12 atoms, 144 k-points, spin-polarised): 9 s (bands at 13 k-points) and 14 s (bands at 51 k-points) on 16 vCPUs (Intel Xeon).", "r²SCAN single point with band energies (12 atoms, 36 k-points, bands at 11 k-points, spin-polarised): 22 s on 4 vCPUs (Intel Xeon).", "r²SCAN+SOC single point with band energies (12 atoms, 36 k-points, bands at 11 k-points): 11 s on 16 vCPUs (AMD EPYC).", "Together these used 27 vCPU-minutes."]}}